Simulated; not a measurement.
{"formula": "FeP4O11", "space_group": "P-1", "property": "surface energy and band edges", "of": {"face": "(0 1 0)", "termination": "O (out of PO), with O at 0.94 Å, 2 O at 1.09 Å, P at 1.30 Å, PO at 1.48 Å, P (out of PO) at 1.60 Å and 2 O at 2.03 Å beneath it as cut"}, "method": {"name": "r²SCAN+U (U = 2.5 eV on Fe) on a slab", "program": "dft"}, "notes": ["The cut isn't flat, but goes round some atoms.", "The cut breaks 4.3 Fe–O (2.19 to 2.28 Å) and 2.1 P–O (1.61 Å) bonds per nm², for the two new faces together.", "In the slab, the orbitals that have a U started from the crystal's own filling. The free atoms were slightly shaken. The outer ions' other fillings weren't searched, and one may lie lower.", "The slab is bare and stoichiometric. A learned potential (PET-OMat) chose its cut and starting positions, from which r²SCAN+U relaxed it.", "The remaining notes are on the crystal's structure and ground state.", "In our tests on oxides, the gap in r²SCAN with a U missed measured ones by 0.5 eV on average, and was about as often too wide as too narrow.", "r²SCAN+U can choose the wrong magnetic order, or give one to a crystal that really has none."], "caution": "Some of these results are doubtful; see the notes after them.", "structure": {"cell": {"a": 9.208, "b": 9.269, "c": 10.697, "alpha": 108.88, "beta": 107.73, "gamma": 91.01}, "sites": [["Fe", "2i", 0.2272, 0.2689, 0.0017], ["Fe", "2i", 0.2561, 0.7814, 0.5197], ["P", "2i", 0.09, 0.4466, 0.2527], ["P", "2i", 0.098, 0.2272, 0.4099], ["P", "2i", 0.0976, 0.904, 0.2595], ["P", "2i", 0.2369, 0.5759, 0.8855], ["P", "2i", 0.2641, 0.9126, 0.0569], ["P", "2i", 0.4148, 0.1122, 0.7866], ["P", "2i", 0.4313, 0.25, 0.5727], ["P", "2i", 0.4404, 0.5874, 0.7238], ["O", "2i", 0.0304, 0.7621, 0.5367], ["O", "2i", 0.0543, 0.1888, 0.8026], ["O", "2i", 0.0807, 0.3336, 0.1146], ["O", "2i", 0.0853, 0.0851, 0.2765], ["O", "2i", 0.0873, 0.5315, 0.7535], ["O", "2i", 0.1396, 0.3661, 0.3707], ["O", "2i", 0.1818, 0.8566, 0.1426], ["O", "2i", 0.1864, 0.5963, 0.3162], ["O", "2i", 0.1985, 0.0301, 0.0016], ["O", "2i", 0.2078, 0.9095, 0.3948], ["O", "2i", 0.2376, 0.512, 0.9936], ["O", "2i", 0.2497, 0.2282, 0.5309], ["O", "2i", 0.2642, 0.7587, 0.9358], ["O", "2i", 0.2933, 0.9855, 0.6917], ["O", "2i", 0.3149, 0.64, 0.6314], ["O", "2i", 0.3669, 0.5258, 0.8207], ["O", "2i", 0.3907, 0.2357, 0.9045], ["O", "2i", 0.412, 0.3155, 0.1913], ["O", "2i", 0.4358, 0.9638, 0.1511], ["O", "2i", 0.4789, 0.4272, 0.6311], ["O", "2i", 0.4846, 0.1964, 0.7014], ["O", "2i", 0.4941, 0.1761, 0.461]], "relaxed_in": "r²SCAN+U (U = 2.5 eV on Fe)", "starting_structure": "a measured one from the Crystallography Open Database", "slab": {"atoms": 128, "thickness_A": 17.4, "surface_cell": {"a": 9.21, "b": 10.7, "gamma": 72.3}}}, "values": {"surface_energy_J_per_m2": null, "ionisation_energy_eV": null, "electron_affinity_eV": null}, "ground_state": {"method": "r²SCAN+U", "program": "dft", "energy_above_hull_meV_per_atom": 0, "magnetic_order": "ferrimagnetic", "kind_of_order_is_decided_in_this_method": false}, "notes_on_the_results": {"notes": ["The slab, or the cell that it's set against, may not have kept the crystal's state of spins and orbitals, since the slab has under a quarter of that cell's gap. So its figures are unreliable, and none is given as a value.", "The remaining notes are on the crystal's structure and ground state.", "The magnetic order is undecided, since the lowest states are too close to rank with confidence. Its opposed Fe moments are equal, as in an antiferromagnet, and it counts as ferrimagnetic only because no symmetry relates their sites."], "on_the_method": {"known_error": "None applies, since it gives no value."}}, "run_times": {"this_property": ["The learned potential PET-OMat, first guess at the structure, which DFT may not use (64 atoms): 30 s on 4 vCPUs (AMD EPYC).", "The learned potential PET-OMat, screening and relaxations of candidate slabs, 6 runs: from 8 s (at most 96 atoms) to 37 min (at most 200 atoms, 15 faces) on 16 vCPUs (AMD EPYC), summing to 49 min.", "r²SCAN+U relaxation in a fixed cell, 12 runs (spin-polarised): from 2.6 min (64 atoms, 18 k-points, 8 steps) to 46 min (128 atoms, 16 k-points, cell with vacuum, 15 steps) on 16 vCPUs (AMD EPYC), summing to 3.3 h.", "r²SCAN+U relaxation in a fixed cell (128 atoms, 16 k-points, spin-polarised, cell with vacuum, 7 steps): 13 min on 32 vCPUs (AMD EPYC).", "r²SCAN+U single point, 13 runs (spin-polarised): from 30 s (64 atoms, 18 k-points) to 32 min (128 atoms, 36 k-points, cell with vacuum) on 16 vCPUs (AMD EPYC), summing to 1.7 h.", "r²SCAN+U single point with band energies, 4 runs (spin-polarised): from 22 s (64 atoms, 8 k-points, bands at 1 k-point) to 13 min (192 atoms, 6 k-points, bands at 14 k-points, cell with vacuum) on 16 vCPUs (AMD EPYC), summing to 24 min.", "r²SCAN+U relaxation in a fixed cell, with its SCF unconverged, 2 runs (128 atoms, 4 k-points, spin-polarised, cell with vacuum): 21 to 37 min each on 16 vCPUs (AMD EPYC).", "r²SCAN+U relaxation in a fixed cell, with its SCF unconverged (128 atoms, 4 k-points, spin-polarised, cell with vacuum): 9.0 h on 32 vCPUs (AMD EPYC).", "HSE06 single point (64 atoms, 8 k-points, spin-polarised): 2.3 min on 32 vCPUs (AMD EPYC).", "Together these used 411 vCPU-hours.", "These runs were for 6 cuts of its faces together."]}}